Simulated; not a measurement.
{"formula": "SnO2", "space_group": "Pbcn", "property": "point defect", "of": {"defect": "N on O's site"}, "method": {"name": "r²SCAN supercell at one k-point, searched from several starting structures in PBEsol, relaxed in VASP, given its energies by single points in our DFT code, corrected for its size, and set against HSE06's band edges", "program": "VASP 6.6.1 for the supercells' structures, with our DFT code for their energies, our DFT code for the band edges and the permittivity, and pydefect 0.10.1 for the correction", "known_error": "Twenty-four acceptors' levels were 0.26 eV from measured ones on average, and mostly too deep; formation energies were 0.5 eV off for Schottky and Frenkel pairs, nearly all in halides, and a like calculation of neutral oxygen vacancies was 0.8 eV off. All those tests but the oxygen vacancies' had VASP's energies for the supercells, and not our DFT code's. The cells weren't relaxed again in our DFT code, which would usually change the energies only slightly. A capture's relaxation and emission peak are more sensitive to that."}, "notes": ["Charges from +3 to −1 were calculated, in a supercell of 96 atoms whose images lie 11.1 Å apart. There, at one mean-value k-point, away from Γ, VASP relaxed 16 defect structures with PBEsol, and then, with r²SCAN, the best at each charge that the defect held. A relaxation stops, often at its first step in the second functional, once it is predicted to gain under 4 meV more in the first or 8 meV in the second, and that gain is counted. One that runs out of steps may have up to 50 meV left. The size correction (after Kumagai and Oba) uses a static permittivity of 11.4 to 12.0 by axis.", "The remaining notes are on the crystal's structure and ground state.", "The gap of an oxide of Zn, Cd, In or tetravalent Sn in r²SCAN is often half the real one."], "caution": "Some of these results are doubtful; see the notes after them.", "values": {"host_band_gap_eV": 3.13, "stable_charges": null, "transition_levels": [{"charges": "+3/+2", "above_valence_band_eV": null, "below_conduction_band_eV": null}, {"charges": "+2/+1", "above_valence_band_eV": null, "below_conduction_band_eV": null}, {"charges": "+1/0", "above_valence_band_eV": null, "below_conduction_band_eV": null}, {"charges": "0/-1", "above_valence_band_eV": 2.91, "below_conduction_band_eV": 0.22}], "formation_energy_with_fermi_level_at_valence_band_top_eV": {"+3": null, "+2": -0.04, "+1": null, "0": 2.8, "-1": 5.71}, "formation_energy_with_fermi_level_in_mid_gap_eV": null, "growth_for_these_energies": {"favours_the_defect": "most", "chemical_potentials_from_elements_at_0_K_eV": {"N": -1.03, "O": -2.78}, "in_equilibrium_with": ["N₂ gas at 1000 K and 1 bar", "elemental Sn"]}, "unpaired_electrons": {"+3": null, "+2": 1, "+1": 0, "0": 1, "-1": 0}, "capture_of_a_carrier": {"charge_before": -1, "captures": "hole", "zero_phonon_line_eV": 2.91, "relaxation_energy_eV": 1.01, "mean_phonon_energy_meV": 51, "huang_rhys_factor": 19.9, "classical_barrier_to_nonradiative_capture_eV": 0.91, "emission_peak_if_radiative_eV": 1.91, "emission_width_at_300_K_eV": 0.61}}, "structure": {"cell": {"a": 4.731, "b": 5.745, "c": 5.239}, "sites": [["Sn", "4c", 0, 0.1651, 0.25], ["O", "8d", 0.2298, 0.1077, 0.5789]], "relaxed_in": "r²SCAN", "starting_structure": "a calculated one from the Open Quantum Materials Database"}, "ground_state": {"method": "r²SCAN", "program": "our DFT code", "energy_above_hull_meV_per_atom": 17, "magnetic_order": "none"}, "notes_on_the_results": {"notes": ["Aligned by the mean electrostatic potential, HSE06's valence-band top lies 0.89 eV below r²SCAN's, and its conduction-band bottom 0.14 eV above r²SCAN's, whose gap is 2.10 eV with the supercell's settings. These values leave out spin–orbit coupling, which hardly changes the ground state's gap. Unless it is said below, a deep level stays put while those edges move, so its depth changes by that edge's shift.", "The formation energies and levels are from single points in our DFT code with r²SCAN, at the same k-point, on the structures that VASP relaxed: the perfect cell's and the defect's at charges of +3, +2, +1, 0 and −1. The elements' energies are our DFT code's too, as the chemical potentials are. The structures, the spins, the orbitals that decide which states count and the relaxation that follows a capture are VASP's. So are r²SCAN's own gap and band edges above, and the energy by which the perfect crystal traps a carrier, which therefore compares only roughly with the energies here.", "At a charge of −1, it has 3 Sn at 2.00 to 2.05 Å, where O had 3 Sn at 2.04 to 2.11 Å. At a charge of 0, with one unpaired electron and 77% of the atoms' spin on one N, it has 3 Sn at 2.07 to 2.13 Å, where O had 3 Sn at 2.04 to 2.11 Å. At a charge of +2, with one unpaired electron and 81% of the atoms' spin on one N and one O, it has 1 O at 1.38 Å and 1 Sn at 2.15 Å, where O had 3 Sn at 2.04 to 2.11 Å (of which 2 Sn are now 2.47 to 2.50 Å away), and lies 0.7 Å off the site, and one O atom has moved 0.9 Å towards the defect's site. At a charge of +3, with two unpaired electrons and 57% of the atoms' spin on one N, it has 1 O at 1.27 Å, where O had 3 Sn at 2.04 to 2.11 Å (of which 3 Sn are now 2.30 to 2.71 Å away), and lies 0.9 Å off the site, and one O atom has moved 0.8 Å towards the defect's site.", "At a charge of −1 the defect can capture a hole from the valence-band top, which frees 2.91 eV. The atoms then move, by 2.5 amu^½ Å in mass-weighted distance, and give 1.01 eV to phonons, so the emission peaks at 1.91 eV. Of that relaxation, 0.29 eV is the correction for the cell's size, mostly for the ions' polarisation beyond it. The motion and its forces are only those within the cell. By the forces that set off that motion, the phonons' mean energy is 51 meV, and so the Huang–Rhys factor is 20. That makes the band 0.53 eV wide at half its height in the cold, and 0.61 eV at 300 K. The two states' parabolas cross 0.91 eV up, which is the classical barrier to capture without light. Any error in HSE06's gap passes into these energies. Stiff modes rule the phonons' mean energy, so the Huang–Rhys factor is a lower bound. The hole is taken from its band's edge, though by this method it first traps itself in this crystal, by 0.66 eV, which would lower the zero-phonon line by as much. In our tests in GaN, this method's emission peaks were 0.15 to 0.9 eV too low.", "The closed shell at a charge of +1 came out unstable beside a stable open one, from whose structure it wasn't started. So a lower form or spin of it may have been missed, and its energy and levels aren't settled. That charge may be the lowest in mid-gap, so the energy there isn't settled.", "These numbers aren't settled, and are only for information. With the Fermi level at the valence-band top, the formation energy came out at 1.53 eV at a charge of +1. Counted from the valence-band top, the runs put the level (+2/0) at 1.42 eV.", "N₂ and O₂ are taken as no richer than at 1000 K and 1 bar, and all else is at 0 K. With the Fermi level near enough to the valence-band top its energy is below zero, so it would form until it had pushed the Fermi level back.", "By this method, the last hole at a charge of +3 is bound hardly more deeply, if at all, than one that traps itself in the perfect crystal, which gains 0.66 eV with its self-interaction avoided. So it may belong or pass to the host, and that charge may not be stable. Its structure at a charge of +1 isn't described here, and may differ by bonds that are broken or made. Each charge's spin was chosen at a k-point that splits degenerate levels, and in PBEsol unless another came close there, so a higher one may be the true one. Only the nearest neighbours are listed, so longer bonds may be left out. HSE06 often makes so wide a gap too narrow, by a few tenths of an eV or, in the widest, by over 2 eV, so levels may lie further from one edge or both than is given, and one just inside the true gap may be missed. The edges' error also passes into the formation energies of charged states, and of those with a shallow or localised carrier.", "With two or more holes, this defect may have a lower structure than the search found, since the atoms around it can then bond or move in more ways than were tried. So the values that this is likeliest to change aren't given, and the others are for the structures that were found.", "The remaining notes are on the crystal's structure and ground state.", "The crystal lies 17 meV per atom above another structure of this formula, one from the Materials Project in space group P4_2/mnm."]}, "run_times": {"this_property": ["Our DFT code, r²SCAN single point, 7 runs: from 7 s (12 atoms, 72 k-points) to 66 s (96 atoms, 1 k-point, spin-polarised, charged cell) on 4 vCPUs (Intel Xeon), summing to 5.3 min.", "Our DFT code, HSE06 single point with band energies (12 atoms, 64 k-points, bands at 2 k-points): 21 s on 16 vCPUs (Intel Xeon 6975P-C).", "Our DFT code, r²SCAN single point with band energies (12 atoms, 128 k-points, bands at 4 k-points): 5 s on 4 vCPUs (AMD EPYC).", "Our DFT code, r²SCAN DFPT Γ-point phonons, permittivity and Born charges with their ground state (12 atoms, 120 k-points, further k-points of its own for the field's response): 2.6 min on 4 vCPUs (Intel Xeon 6975P-C).", "pydefect, finite-size charge corrections, 18 runs: 2 to 3 s each on 4 vCPUs, summing to 45 s.", "Its runs, timed or not, include those on the perfect crystal, and any on an element, but not those behind its hull of competing phases."]}}